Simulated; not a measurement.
{"material": "amorphous Si₉₅Mg₅ oxynitride with 95% N", "family": "silicate glasses and oxynitrides", "design": {"base": "Si", "second": "Mg", "second_percent": 5, "third": null, "third_percent": 0, "fourth": null, "fourth_percent": 0, "nitrogen": 95}, "nominal_atomic_percent": {"Mg": 2.15, "N": 54.09, "O": 2.85, "Si": 40.91}, "method": "The learned potential PET-MAD-S 1.6 cooled 6 melts of about 100 atoms (starting temperature 3500 to 4200 K) at 78 to 93 K/ps, with its pressure corrected to DFT's, to 45% of their starting temperature, and then to 300 K in a few ps. r²SCAN+rVV10 then relaxed each glass's atoms and volume at 0 K. Springs kept the hot anions from pairing. So fast a quench leaves more disorder than a real glass has, and the composition may really crystallise or unmix. VASP then calculated the cells in r²SCAN+rVV10 at one k-point, without spin. A cell counts as relaxed if no force is over 0.15 eV/Å. A learned potential proposes how the ions follow a strain or a field, and directions in which it slides are pinned. That can leave one cell's modulus a fifth too high. The moduli are Voigt's averages, an upper bound. Neighbours are counted within 1.32 times the cation's usual distance to its three nearest anions, and their means are over the cations. The mean bond length averages each kind of bond's median. The formation energy is from the elements' crystals and molecules, whose runs had their own cutoff and k-meshes, with no correction. The electrons' responses are plain r²SCAN's. The spectrum is of independent electrons on a finer mesh, with the empty bands raised by HSE06's shift. Tauc's line is fitted where α is 30,000 to 200,000 per cm, and no gap is given where it ends well below the cells' lowest transitions. The index is at 633 nm, from ε∞ in a finite field, with that spectrum's dispersion.", "check_against_measurements": {"summary": "Against measurements on dense films and bulk glasses of oxides and oxynitrides, this method's mean error, and its root-mean-square error in a change, were: density 1% low and 5% (45 cases); Young's modulus 18% low and 21% (29 cases); index 1% high and 3% (34 cases); dielectric constant κ 3% low and 37% (76 cases); Tauc gap 13% low and 23% (31 cases, and 1 with no value). Over amorphous materials of all sorts, they were 1% high and 2% for 50 bond lengths, and 1% high and 13% for 53 coordination numbers. No formation energy or thermal conductivity was compared.", "properties": {"density": {"bar": "met", "least_change_taken_as_resolved": "12%"}, "Young's modulus": {"bar": "missed, with an error in a change of 21% (23% among films), against a bar of 11% and 64% for predicting no change", "least_change_taken_as_resolved": "26%"}, "refractive index": {"bar": "missed, with an error in a change of 4.1% among films, against a bar of 3.5% and 19% for predicting no change", "least_change_taken_as_resolved": "7%"}, "dielectric constant κ": {"bar": "missed, with an error in a change of 37% (45% among films), against a bar of 15% and 90% for predicting no change", "least_change_taken_as_resolved": "45%"}, "Tauc gap": {"bar": "missed, with an error in a change of 23%, against a bar of 9% and 39% for predicting no change", "least_change_taken_as_resolved": "26%"}, "mean bond length": {"bar": "missed, with an error in a change of 2.7% among films, against a bar of 2% and 22% for predicting no change", "least_change_taken_as_resolved": "4%"}, "mean coordination number": {"bar": "missed, with an error in a change of 13% (15% among films), against a bar of 10% and 69% for predicting no change", "least_change_taken_as_resolved": "17%"}}}, "density_g_per_cm3": {"mean": 2.976, "standard_error": 0.012, "cells": 6}, "youngs_modulus_gpa": {"mean": 242.807, "standard_error": 4.226, "cells": 6}, "refractive_index": {"mean": 2.004, "standard_error": 0.003, "cells": 4}, "static_dielectric_constant": {"mean": 8.334, "standard_error": 0.152, "cells": 4}, "tauc_gap_ev": {"mean": 4.484, "standard_error": 0.14, "cells": 4}, "mean_coordination": {"mean": 4.043, "standard_error": 0.018, "cells": 6}, "mean_bond_length_angstrom": {"mean": 1.758, "standard_error": 0.004, "cells": 6}, "formation_energy_ev_per_atom": {"mean": -1.161, "standard_error": 0.01, "cells": 6}, "reuss_lower_bound_on_youngs_modulus_gpa": 236.853, "neighbours": {"Mg": {"N": {"number": 4.231, "median_distance_angstrom": 2.122}, "O": {"number": 0.154, "median_distance_angstrom": 2.0}}, "N": {"Mg": {"number": 0.17, "median_distance_angstrom": 2.122}, "Si": {"number": 2.932, "median_distance_angstrom": 1.741}}, "O": {"Mg": {"number": 0.118, "median_distance_angstrom": 2.0}, "Si": {"number": 2.118, "median_distance_angstrom": 1.639}}, "Si": {"N": {"number": 3.878, "median_distance_angstrom": 1.741}, "O": {"number": 0.147, "median_distance_angstrom": 1.639}}}, "spectrum": {"note": "Near and below the gap it includes the defect states that so fast a quench leaves.", "photon_energy_ev": [3.5, 4.0, 4.5, 5.0, 5.5, 6.0, 6.5, 7.0, 7.5], "epsilon_2": [0.001, 0.0, 0.024, 0.174, 0.397, 0.798, 1.207, 1.875, 2.481]}, "notes_on_the_results": {"remarks": ["HSE06's highest filled and lowest empty levels at Γ, which may be a defect's, lie 4.20, 4.61, 4.29, 3.63 eV apart in the cells. It puts the six levels on each side of the gap 0.92 eV further apart, on average, than r²SCAN does.", "Tauc's line is fitted to the cells' mean r²SCAN spectrum of independent electrons, raised by that much, where α is 30,000 to 200,000 cm⁻¹. α first reaches 10,000 cm⁻¹ at 4.85 eV and 100,000 cm⁻¹ at 6.00 eV.", "The cells' own indices are 2.000, 1.997, 2.007, 2.011, and those cells' mean density is 2.987 g/cm³."]}, "run_times": ["melt and quench on the learned potential PET-MAD-S 1.6 (with VASP's single points, to correct its pressure), 6 runs (99 to 100 atoms): 6,410 to 7,609 s each on 4 vCPUs (AMD EPYC).", "r²SCAN+rVV10 relaxation in VASP, 6 runs (99 to 100 atoms): 210 to 352 s each on 16 vCPUs (AMD EPYC, Intel Xeon).", "r²SCAN response to a field in VASP, 4 runs (100 atoms): 595 to 1,010 s each on 16 vCPUs (AMD EPYC, Intel Xeon).", "r²SCAN+rVV10 force constants in VASP, 4 runs (100 atoms): 359 to 501 s each on 16 vCPUs (AMD EPYC, Intel Xeon).", "r²SCAN+rVV10 elastic constants in VASP, 6 runs (99 to 100 atoms): 454 to 1,058 s each on 16 vCPUs (AMD EPYC, Intel Xeon).", "HSE06 levels in VASP, 4 runs (100 atoms): 85 to 123 s each on 16 vCPUs (AMD EPYC, Intel Xeon).", "r²SCAN optical spectrum in VASP, 4 runs (100 atoms): 371 to 705 s each on 16 vCPUs (AMD EPYC)."]}